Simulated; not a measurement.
{"material": "amorphous Si₉₅B₅ oxide", "nominal_atomic_percent": {"B": 1.68, "O": 66.39, "Si": 31.93}, "how_its_cells_were_made": "The learned potential PET-MAD-S 1.6 cooled 6 melts of about 101 atoms (starting temperature 4400 to 4500 K) at 97 to 120 K/ps, with its pressure corrected to DFT's, to 45% of their starting temperature, and then to 300 K in a few ps. VASP, in r²SCAN+rVV10 without spin, then relaxed each glass's atoms and volume at 0 K. Springs kept the hot anions from pairing. So fast a quench leaves more disorder than a real glass has, and the composition may really crystallise or unmix.", "cell": "Number 4 of 6. One cell's values scatter about the glass's.", "atoms_in_the_cell": {"B": 2, "O": 67, "Si": 32}, "structure": {"method": "A learned potential's quench, last relaxed in r²SCAN+rVV10 by our DFT code.", "cubic_cell_side_angstrom": 11.557, "positions_angstrom": {"B": [[1.04, 2.95, 4.21], [3.51, 10.88, 0.08]], "O": [[5.58, 7.43, 9.99], [1.58, 4.94, 10.29], [5.33, 6.93, 7.32], [1.91, 5.89, 3.83], [5.58, 5.03, 9.17], [9.84, 5.19, 0.11], [10.74, 7.67, 11.51], [8.43, 5.16, 2.19], [3.58, 0.97, 4.18], [2.19, 10.55, 3.03], [6.85, 0.99, 6.95], [2.38, 0.07, 0.27], [6.17, 5.48, 5.3], [6.57, 0.45, 0.39], [5.66, 3.36, 6.63], [1.19, 8.83, 1.34], [2.2, 3.1, 3.5], [1.81, 7.5, 10.83], [0.27, 8.81, 5.52], [7.71, 3.0, 3.39], [10.19, 2.5, 9.3], [6.13, 2.49, 8.95], [6.72, 11.44, 9.32], [8.25, 3.18, 7.52], [10.56, 2.17, 6.75], [3.59, 5.06, 5.83], [8.8, 1.07, 10.93], [6.65, 9.52, 11.06], [1.21, 6.35, 6.26], [7.54, 7.74, 6.31], [4.72, 3.36, 4.26], [11.27, 5.44, 2.2], [9.64, 6.4, 9.41], [0.72, 1.75, 4.77], [5.44, 3.19, 11.25], [3.43, 4.46, 0.5], [4.19, 10.05, 4.64], [10.97, 6.57, 4.45], [10.97, 11.31, 5.79], [8.64, 0.92, 2.03], [3.18, 7.66, 5.37], [4.21, 2.38, 1.96], [9.7, 1.55, 4.34], [1.43, 0.38, 9.45], [3.46, 8.25, 2.87], [1.87, 2.51, 11.21], [0.58, 6.61, 8.72], [3.31, 6.47, 8.94], [4.48, 11.18, 10.72], [6.06, 9.81, 7.37], [10.44, 11.42, 9.22], [1.97, 10.89, 5.65], [0.65, 10.03, 7.78], [3.59, 3.44, 9.53], [0.46, 9.68, 10.42], [8.07, 7.27, 11.24], [11.38, 1.07, 11.33], [5.81, 4.49, 1.94], [7.64, 2.95, 0.84], [10.37, 7.1, 6.98], [10.53, 4.58, 7.77], [7.73, 8.3, 8.89], [10.06, 3.15, 2.14], [5.59, 7.86, 4.65], [8.36, 10.32, 7.36], [3.65, 9.79, 0.87], [0.18, 4.01, 4.36]], "Si": [[4.13, 8.47, 4.34], [0.58, 10.26, 6.18], [9.86, 3.12, 7.84], [9.57, 6.65, 11.0], [0.62, 8.42, 11.43], [6.96, 11.15, 7.75], [9.92, 4.72, 1.66], [4.72, 3.64, 1.06], [2.62, 3.84, 10.77], [11.47, 7.27, 5.82], [7.33, 3.96, 2.11], [1.41, 1.01, 10.95], [5.03, 4.32, 5.51], [7.01, 8.12, 10.33], [7.48, 8.92, 7.42], [3.66, 2.41, 3.49], [10.2, 1.15, 10.19], [0.35, 10.72, 9.19], [1.86, 6.39, 9.66], [5.2, 3.55, 9.7], [2.58, 9.33, 2.01], [6.11, 11.01, 10.75], [6.15, 6.99, 5.9], [10.68, 6.12, 8.24], [10.86, 1.31, 5.43], [6.77, 2.53, 7.47], [2.95, 11.05, 4.38], [2.53, 6.19, 5.33], [9.07, 2.14, 3.01], [4.94, 6.48, 8.84], [0.33, 5.49, 3.68], [7.89, 1.35, 0.65]]}}, "density": {"method": "The volume that VASP's r²SCAN+rVV10 gave after the learned potential's quench.", "known_error": "It was 4% from the measured density (root mean square) in 45 oxide glasses and dense films.", "g_per_cm3": 2.14}, "thermal_conductivity": {"method": "Calculated by the harmonic theory of Allen and Feldman, in r²SCAN+rVV10 without spin, by our plane-wave PAW DFT code. That relaxed the cell's atoms again at its volume, to 0.003 eV/Å, and found its force constants by perturbation theory, at 500 eV and Γ. They were interpolated to 4×4×4 wavevectors, with the long-ranged forces of the Born charges. A mode's diffusivity sums its couplings to the others by the heat flux, and we gave that sum's delta function a Gaussian's standard deviation of 1.5 meV, which is four spacings of the lower half of the modes. The modes have Bose–Einstein statistics, and the structure is frozen at every temperature. Anharmonicity, the long free paths of sound waves, any electrons' heat and a film's interfaces are left out.", "known_error": "It usually reads low, and it failed its check on films. For about 55 bulk oxide glasses at room temperature, it gave a median 0.8 of the measured value, and 0.65 to 1.1 for eight in ten. About a quarter of those were measured as diffusivities, which we multiplied by our own heat capacities. For 19 oxide and nitride films the median was 0.8 too, but that range was 0.5 to 1.6, and it predicted the changes between one laboratory's films no better than assuming none. In–Zn and In–Ga–Zn oxides read 0.45 to 0.75, and no oxide of Hf or Zr could be checked. Other temperatures are nearly unchecked, and the cold values can be much lower still, as Si₃N₄'s was at 100 K.", "at_300_k_w_per_m_k": 0.846, "along_x_y_and_z_at_300_k_w_per_m_k": [0.729, 1.01, 0.804], "by_temperature_w_per_m_k": {"100 K": 0.42, "150 K": 0.583, "200 K": 0.698, "250 K": 0.782, "300 K": 0.846, "400 K": 0.936, "500 K": 0.992, "600 K": 1.03}}, "dielectric_response": {"method": "Perturbation theory in r²SCAN+rVV10 by our DFT code, on a shifted 2×2×2 mesh, with the ions' part from the harmonic modes at Γ. One soft mode can dominate that part in a cell.", "known_error": "These weren't themselves checked against measurements. In 356 oxide cells both constants were a median 2% above those of a method in VASP, whose static constant erred by about 25% against measured oxides. That one was 1.6 to 1.8 times too high for five of nine films with much La or Zr, and only 0.4 to 0.6 of the four highest measured constants, those of Nb₂O₅, SrTa₂O₆, LaLuO₃ and a bismuth borate.", "electronic_dielectric_constant": 2.1, "static_dielectric_constant": 3.59, "mean_born_charges_e": {"B": 2.12, "O": -1.57, "Si": 3.16}}, "run_times": ["r²SCAN+rVV10 relaxation, perturbation theory with a field and Allen–Feldman sums in our DFT code (101 atoms): 493 s on 16 vCPUs (AMD EPYC)."]}